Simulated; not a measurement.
{"formula": "Rb2PbCd2Se4", "space_group": "C2/m", "property": "refractive index and optical absorption", "method": {"name": "r²SCAN+rVV10 by independent particles, moved to HSE06's gap, without excitons, local fields, phonons or spin–orbit coupling", "program": "dft", "known_error": "In our tests on 54 crystals with direct gaps over 1.2 eV, it missed the refractive index measured below the gap by 3% on average, while Abbe numbers were about a quarter too high, and absorption near the edge was often only half the measured."}, "notes": ["If p, d or f levels of Pb form a band edge, spin–orbit coupling mixes them, which can brighten a weak or forbidden transition, though not one that parity forbids, and can shrink the spread between polarisations.", "The onsets share the error of HSE06's gap. In our tests on 150 semiconductors to which it gave 1 to 4 eV, HSE06 missed the measured gap by 0.3 eV on average, and was up to about 1 eV too narrow in ionic ones."], "caution": "Some of these results are doubtful; see the notes after them.", "values": {"refractive_index_at_long_wavelengths": 2.46, "electronic_permittivity": 6.06, "refractive_index_at_589_nm": 2.69, "refractive_index_at_589_nm_by_polarisation": {"nearly perpendicular to the ab plane": 2.66, "at 5° from a": 2.68, "along b": 2.72}, "birefringence_at_long_wavelengths": 0.05, "birefringence_at_589_nm": 0.055, "abbe_number": null, "onset_of_direct_absorption_at_1_per_μm_eV": 2.62, "onset_above_band_gap_eV": 0.62, "onset_of_direct_absorption_at_10_per_μm_eV": 3.19, "direct_absorption_at_589_nm_per_μm": 0, "efficiency_of_an_ideal_solar_cell_0.5_μm_thick_by_direct_absorption_percent": 7.1}, "structure": {"cell": {"a": 16.447, "b": 4.371, "c": 8.15, "beta": 109.4}, "sites": [["Rb", "4i", 0.1252, 0, 0.543], ["Pb", "2a", 0, 0, 0], ["Cd", "4i", 0.3305, 0, 0.0188], ["Se", "4i", 0.208, 0, 0.1873], ["Se", "4i", 0.4816, 0, 0.2511]], "relaxed_in": "r²SCAN+rVV10", "starting_structure": "a calculated one from the Alexandria database"}, "ground_state": {"method": "r²SCAN+rVV10", "program": "dft", "energy_above_hull_meV_per_atom": 7, "magnetic_order": "none"}, "notes_on_the_results": {"notes": ["Every transition is moved up by 0.41 eV, which makes the least direct gap 2.61 eV, as in HSE06. The band gap in HSE06 is 2.00 eV, and without phonons nothing is absorbed between the two.", "The transition across r²SCAN+rVV10's least direct gap, at Γ, is forbidden or nearly so: its Kane energy 2|p|²/m is under 0.01 eV. The first transition at that point whose mean Kane energy is 1 eV or more lies 0.23 eV higher.", "Some polarisation reaches 1 per μm at 2.61 eV, and at 2.79 eV all of them do, a spread of 0.19 eV. The first polarisation lies along c and the last along b, 90° apart.", "Up to 10 eV, the mean ε₂, smoothed by 0.1 eV, has a peak of 13 at 4.2 eV.", "The mean index rises by 0.2557 from 656 to 486 nm, for an Abbe number of 6.6, which doesn't count, since the crystal absorbs at or near those wavelengths.", "Sunlight (AM1.5G) offers 14.6 mA/cm² above the band gap of 2.00 eV, of which a film 500 nm thick on a mirror, with no reflection at its front, absorbs 4.6 by direct transitions. With only the radiative loss of a perfect absorber with that gap, a film's efficiency would be 7.1%. With so indirect a gap a real film also absorbs with a phonon's help, as silicon does, and could be far more efficient.", "Spin–orbit coupling, which is left out, narrows the least direct gap by 0.33 eV, and may move the onsets by as much. A solar cell's efficiency could be far from this one.", "The remaining notes are on the crystal's structure and ground state.", "Spin–orbit coupling narrows the gap in r²SCAN+rVV10 little, if at all. In our tests on such compounds of Pb, Bi or Po, that gap was typically 20 to 30% narrower than HSE06's, which may itself be too wide."]}, "run_times": {"this_property": ["HSE06 single point with band energies (9 atoms, 36 k-points, bands at 4 k-points): 15 s on 16 vCPUs (AMD EPYC).", "r²SCAN+rVV10 single point with independent-particle optics (9 atoms, 64 k-points, 32-point k-mesh for the optics, 117 bands, k·p interpolation between the k-points): 80 s on 4 vCPUs (Intel Xeon).", "r²SCAN+rVV10 single point with independent-particle optics (9 atoms, 64 k-points, 1 k-point for the optics, 18 empty bands): 45 s on 4 vCPUs (Intel Xeon).", "Together these used 12 vCPU-minutes."]}}